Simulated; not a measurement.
{"formula": "Sc2GaGe", "space_group": "P2_1/m", "property": "Bader charges", "method": {"name": "r²SCAN, with Bader's analysis of the density", "program": "our DFT code", "known_error": "In our tests on over 100 crystals, our DFT code's and VASP's mean charges of an element differed by 0.01 e in the median, and by about 0.3 e at most, in perchlorates, where our DFT code's match a calculation with all the electrons."}, "notes": ["A Bader charge is not an oxidation state: in a salt it's usually smaller, and in an alloy it also counts how the atoms share the space.", "Our own script averages the atoms' charges, and gives any maximum of the density on a bond between two like atoms of a non-metal or metalloid to those atoms.", "Electrons between the atoms, as in an electride, count as an atom's unless the density has a maximum there."], "values": {"mean_charges_e": {"Sc": 1.49, "Ga": -1.3, "Ge": -1.68}, "mean_basin_volumes_Å3": {"Sc": 12.4, "Ga": 25.5, "Ge": 27.5}}, "structure": {"cell": {"a": 5.44, "b": 3.797, "c": 7.906, "beta": 107.73}, "sites": [["Sc", "2e", 0.2021, 0.25, 0.4285], ["Sc", "2e", 0.7091, 0.25, 0.9333], ["Ga", "2e", 0.6215, 0.25, 0.2929], ["Ge", "2e", 0.1267, 0.25, 0.7927]], "relaxed_in": "r²SCAN", "starting_structure": "a calculated one from the Alexandria database"}, "ground_state": {"method": "r²SCAN", "program": "our DFT code", "energy_above_hull_meV_per_atom": 3, "magnetic_order": "none"}, "run_times": {"this_property": ["Our DFT code, r²SCAN single point with Bader charges (8 atoms, 560 k-points): 14 s on 16 vCPUs (AMD EPYC)."]}}